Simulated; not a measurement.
{"formula": "VZnAl2", "space_group": "I-4m2", "property": "Bader charges", "method": {"name": "r²SCAN, with Bader's analysis of the density", "program": "our DFT code", "known_error": "In our tests on over 100 crystals, our DFT code's and VASP's mean charges of an element differed by 0.01 e in the median, and by about 0.3 e at most, in perchlorates, where our DFT code's match a calculation with all the electrons."}, "notes": ["Sites are numbered by element in the order of the structure's list, and are given only where an element's atoms differ by 0.05 e or more.", "A Bader charge is not an oxidation state: in a salt it's usually smaller, and in an alloy it also counts how the atoms share the space.", "Our own script averages the atoms' charges, and gives any maximum of the density on a bond between two like atoms of a non-metal or metalloid to those atoms.", "Electrons between the atoms, as in an electride, count as an atom's unless the density has a maximum there.", "The remaining notes are on the crystal's structure and ground state.", "r²SCAN can give a metal moments that are too large, or that the real one lacks, and can choose the wrong order."], "structure": {"cell": {"a": 3.706, "c": 8.343}, "sites": [["V", "2a", 0, 0, 0], ["Zn", "2c", 0, 0.5, 0.25], ["Al", "2b", 0, 0, 0.5], ["Al", "2d", 0, 0.5, 0.75]], "relaxed_in": "r²SCAN", "starting_structure": "a calculated one from the Alexandria database"}, "values": {"mean_charges_e": {"V": 0.28, "Zn": -0.97, "Al": 0.35}, "charges_of_unlike_sites_e": {"Al1": 0.25, "Al2": 0.44}, "mean_basin_volumes_Å3": {"V": 13.7, "Zn": 17.4, "Al": 13.1}}, "ground_state": {"method": "r²SCAN", "program": "our DFT code", "energy_above_hull_meV_per_atom": 51, "magnetic_order": "ferromagnetic"}, "run_times": {"this_property": ["Our DFT code, r²SCAN single point with Bader charges (4 atoms, 4,608 k-points, spin-polarised): 83 s on 4 vCPUs (Intel Xeon)."]}}